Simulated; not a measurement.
{"material": "an amorphous solid of 70.1% TeO₂, 24.9% WO₃, 5.0% ZrO₂ by moles", "nominal_atomic_percent": {"O": 69.22, "Te": 21.57, "W": 7.67, "Zr": 1.54}, "how_its_cells_were_made": "The learned potential PET-MAD-S 1.6 cooled 6 melts of about 100 atoms (starting temperature 2700 to 3000 K) at 59 to 67 K/ps, with its pressure corrected to DFT's, to 45% of their starting temperature, and then to 300 K in a few ps. VASP, in r²SCAN+rVV10 without spin, then relaxed each glass's atoms and volume at 0 K. Springs kept the hot anions from pairing. So fast a quench leaves more disorder than a real glass has, and the composition may really crystallise or unmix.", "cell": "Number 3 of 6. One cell's values scatter about the glass's.", "atoms_in_the_cell": {"O": 70, "Te": 21, "W": 8, "Zr": 2}, "structure": {"method": "A learned potential's quench, last relaxed in r²SCAN+rVV10 by our DFT code.", "cubic_cell_side_angstrom": 11.563, "positions_angstrom": {"O": [[4.07, 4.67, 3.4], [10.84, 1.24, 2.22], [7.07, 1.61, 0.91], [0.32, 10.81, 3.63], [6.46, 5.53, 4.91], [2.83, 6.69, 8.73], [2.24, 9.12, 6.11], [9.96, 0.81, 4.65], [1.04, 5.72, 11.34], [1.65, 5.1, 2.32], [8.29, 7.78, 4.54], [10.35, 6.18, 9.3], [4.27, 1.25, 0.42], [2.66, 6.69, 4.49], [4.24, 7.55, 2.13], [8.0, 2.67, 7.8], [10.85, 8.65, 4.87], [4.35, 1.65, 5.26], [3.98, 6.97, 11.1], [3.07, 0.36, 3.43], [10.72, 10.75, 8.53], [9.14, 2.54, 10.82], [6.57, 0.2, 4.63], [8.06, 11.02, 8.56], [6.48, 7.77, 0.05], [4.34, 10.36, 4.94], [6.48, 4.05, 2.45], [0.72, 7.91, 9.98], [3.02, 5.21, 6.56], [11.39, 3.28, 0.28], [9.15, 0.12, 0.21], [0.72, 7.08, 7.24], [5.24, 1.89, 2.84], [5.66, 0.59, 7.34], [10.42, 7.21, 2.62], [4.01, 1.8, 9.06], [6.68, 9.8, 6.59], [3.14, 9.24, 9.51], [0.98, 2.06, 4.43], [5.33, 10.6, 2.32], [9.74, 6.68, 6.45], [5.98, 8.85, 9.16], [5.21, 3.25, 7.31], [2.63, 2.79, 7.12], [2.21, 8.63, 0.46], [9.21, 10.35, 6.16], [6.75, 6.9, 2.44], [6.98, 5.22, 8.42], [9.42, 9.17, 10.34], [2.93, 0.09, 6.9], [7.12, 10.37, 11.36], [10.96, 10.05, 1.08], [0.3, 0.58, 11.19], [1.03, 4.47, 8.53], [9.15, 10.2, 3.32], [0.46, 11.13, 6.11], [10.29, 3.31, 5.47], [9.08, 5.34, 4.12], [4.68, 7.86, 6.9], [1.11, 0.96, 8.64], [5.11, 11.22, 9.98], [2.42, 9.34, 3.15], [1.85, 2.78, 10.57], [3.43, 4.35, 0.28], [7.7, 3.04, 4.67], [0.11, 5.93, 4.68], [9.69, 5.3, 0.34], [10.73, 3.68, 2.82], [6.43, 2.97, 10.2], [2.04, 2.53, 1.75]], "Te": [[2.86, 4.37, 8.27], [9.21, 9.6, 8.37], [8.65, 4.32, 5.65], [11.04, 5.74, 7.5], [2.31, 4.85, 4.14], [0.49, 11.51, 1.57], [7.82, 1.17, 10.74], [3.52, 0.62, 10.39], [5.04, 9.55, 7.58], [11.0, 6.7, 11.04], [5.49, 2.71, 1.13], [5.76, 3.74, 4.17], [7.33, 0.12, 6.39], [0.16, 2.08, 10.05], [5.41, 6.51, 0.97], [5.52, 9.47, 10.96], [1.0, 10.79, 7.88], [9.66, 3.57, 1.05], [9.01, 9.82, 0.54], [2.29, 7.81, 2.17], [6.53, 7.37, 4.25]], "W": [[6.62, 3.54, 8.47], [10.9, 2.25, 4.01], [1.82, 3.93, 0.77], [4.87, 0.01, 3.66], [10.23, 6.89, 4.31], [4.02, 1.56, 6.97], [10.25, 10.4, 4.61], [2.55, 7.75, 10.21]], "Zr": [[2.18, 10.62, 4.78], [2.66, 7.27, 6.56]]}}, "density": {"method": "The volume that VASP's r²SCAN+rVV10 gave after the learned potential's quench.", "known_error": "It was 4% from the measured density (root mean square) in 45 oxide glasses and dense films.", "g_per_cm3": 5.86}, "thermal_conductivity": {"method": "Calculated by the harmonic theory of Allen and Feldman, in r²SCAN+rVV10 without spin, by our plane-wave PAW DFT code. That relaxed the cell's atoms again at its volume, to 0.003 eV/Å, and found its force constants by perturbation theory, at 500 eV and Γ. They were interpolated to 4×4×4 wavevectors, with the long-ranged forces of the Born charges. A mode's diffusivity sums its couplings to the others by the heat flux, and we gave that sum's delta function a Gaussian's standard deviation of 0.97 meV, which is four spacings of the lower half of the modes. The modes have Bose–Einstein statistics, and the structure is frozen at every temperature. Anharmonicity, the long free paths of sound waves, any electrons' heat and a film's interfaces are left out.", "known_error": "It usually reads low, and it failed its check on films. For about 55 bulk oxide glasses at room temperature, it gave a median 0.8 of the measured value, and 0.65 to 1.1 for eight in ten. About a quarter of those were measured as diffusivities, which we multiplied by our own heat capacities. For 19 oxide and nitride films the median was 0.8 too, but that range was 0.5 to 1.6, and it predicted the changes between one laboratory's films no better than assuming none. In–Zn and In–Ga–Zn oxides read 0.45 to 0.75, and no oxide of Hf or Zr could be checked. Other temperatures are nearly unchecked, and the cold values can be much lower still, as Si₃N₄'s was at 100 K.", "cautions": ["Some of these results are doubtful; see the notes after them."], "at_300_k_w_per_m_k": 0.501, "along_x_y_and_z_at_300_k_w_per_m_k": [0.498, 0.483, 0.523], "by_temperature_w_per_m_k": {"100 K": 0.282, "150 K": 0.365, "200 K": 0.425, "250 K": 0.468, "300 K": 0.501, "400 K": 0.544, "500 K": 0.569, "600 K": 0.584}, "notes_on_the_results": {"cautions": ["In this cell, some interpolated modes away from Γ are imaginary, and are left out."]}}, "dielectric_response": {"method": "Perturbation theory in r²SCAN+rVV10 by our DFT code, on a shifted 2×2×2 mesh, with the ions' part from the harmonic modes at Γ. One soft mode can dominate that part in a cell.", "known_error": "These weren't themselves checked against measurements. In 356 oxide cells both constants were a median 2% above those of a method in VASP, whose static constant erred by about 25% against measured oxides. That one was 1.6 to 1.8 times too high for five of nine films with much La or Zr, and only 0.4 to 0.6 of the four highest measured constants, those of Nb₂O₅, SrTa₂O₆, LaLuO₃ and a bismuth borate.", "electronic_dielectric_constant": 4.4, "static_dielectric_constant": 23.5, "mean_born_charges_e": {"O": -2.18, "Te": 4.49, "W": 5.94, "Zr": 5.56}}, "run_times": ["r²SCAN+rVV10 relaxation, perturbation theory with a field and Allen–Feldman sums in our DFT code (101 atoms): 878 s on 16 vCPUs (AMD EPYC)."]}